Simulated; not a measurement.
{"material": "amorphous SiO₂/largely crystalline HfO₂ with an oxide layer of 50% In and 50% Na", "family": "dipole layers between amorphous silica and largely crystalline hafnia", "design": {"dopant": "Na", "codopant": "In", "share": 50}, "added_cations_1e14_per_cm2": {"In": 3.63, "Na": 3.63}, "method": "Learned potentials made this structure. NEP89 quenched the two films, and PET-MAD relaxed them, and then, with every mass set to 25 u, melted the middle of the stack at 5000 K, held it at 3200 K for 4.5 ps, cooled it to 1400 K in 9 ps and then to 100 K, and relaxed it. r²SCAN at 500 eV (PAW, Γ point, dipole correction) then relaxed it for up to 12 steps, towards 0.12 eV/Å. Atoms tagged 0 stayed where the potentials put them, and those tagged 2 moved as one body. The undoped stacks' and crystalline oxides' values were calculated beforehand in the DFT code, with the same PAW files. A threshold shift is the vacuum step of a blank, which is the same stack with a layer of HfO₂, less this stack's.", "check_against_measurements": "This method missed its check: for six elements, differences between mean shifts were 0.32 V off, where 0.25 was allowed and predicting no change gives 0.44. That supports a large change's direction, and not its size. The other quantities are unchecked. No measured shift was compared for In. No measured shift was compared for Na.", "limits": "There is no silicon channel, gate metal or fixed charge, and the layer was put at the interface by hand. The potentials have no explicit long-range electrostatics. PET-MAD's energies favour large dipoles more than r²SCAN's do, so it probably exaggerates differences between layers. The slab's free faces can set its gap. The melt's height is fixed by an assumed volume for each oxide, which the added thickness mostly repeats.", "note": "This is one small glass. Its step scatters from glass to glass by 0.6 to 1.2 V, depending on the layer, so only the mean of many is a prediction. A state's shares are as the DFT code divides it among the atoms, and another division would give other shares.", "zero_of_the_shifts": "The blank only adds HfO₂ to HfO₂, which should shift nothing, yet its vacuum step lies 0.26 ± 0.05 V from that of the stack with no layer, for an unknown cause. So the zero of these shifts is unsure by about that much, and those from the blank were mostly more negative than the measured ones.", "threshold_shift_of_all_cells_V": {"mean": -0.918, "standard_error": 0.085, "cells": 128, "mean_from_the_stack_with_no_layer": -0.653}, "r2SCAN": {"vacuum_step_hafnia_less_silica_eV": -1.246, "slab_gap_eV": 2.197, "highest_filled_state_shares": {"O": 0.95, "Si": 0.0, "Hf": 0.04, "Na": 0.0, "In": 0.0}, "lowest_empty_state_shares": {"O": 0.49, "Si": 0.02, "Hf": 0.03, "Na": 0.0, "In": 0.45}, "threshold_shift_V": -0.545, "largest_force_left_eV_per_angstrom": 0.245, "dopants": {"In": {"effective_coordination_number": 4.56, "oxygen_bond_angstrom": 2.138, "share_of_its_oxygens_on_Si": 0.31, "share_of_its_oxygens_on_Hf": 0.81}, "Na": {"effective_coordination_number": 4.97, "oxygen_bond_angstrom": 2.392, "share_of_its_oxygens_on_Si": 0.5, "share_of_its_oxygens_on_Hf": 0.65}}, "Si_O_Si_bridges": 43, "oxygens_on_one_Si": 11, "O_O_bonds": 0}, "structure_from_the_learned_potentials": {"cell_angstrom": [10.5, 10.5, 29.0], "elements": "O O Si O Si O Si O O O O Si O Si O O Si O O O O O O Si O O O O Si O O O Si Si Si O O Si O O Si O Si O O Si Si O O Si O Si Si O Si Si O O O O O O O O O O O Si O O Si Si Hf O O Hf O Hf Hf O O O O O O Hf O Hf O O O O O Hf Hf O Hf Hf O O Hf Hf O O Hf Hf Hf O O Hf O Hf O O O O O O Hf Hf O O O Hf O Hf O O O O O O O O O O O O Hf O O O Hf Hf O O O O Na In Na O Na O In In In O O Na", "tags": "1110001100010010101011111100111101111010010011000101000010111001101101012222221122122222112122221221112112112121112222121212112111211111211211211111111111111111", "positions_angstrom": [[6.566, 3.396, 10.952], [3.192, 6.312, 10.11], [2.071, 6.971, 11.107], [10.055, 2.446, 9.226], [4.059, 4.326, 6.276], [10.076, 6.903, 8.067], [3.035, 9.16, 12.834], [4.605, 4.612, 12.507], [9.13, 8.247, 6.189], [6.52, 6.773, 8.03], [8.006, 0.011, 6.121], [5.142, 9.535, 10.934], [5.602, 4.932, 6.21], [1.937, 6.441, 5.968], [0.92, 7.233, 9.999], [5.473, 0.71, 6.858], [6.602, 6.723, 14.343], [7.048, 4.171, 8.262], [7.097, 6.76, 12.722], [9.766, 10.467, 7.974], [6.495, 10.4, 11.084], [5.467, 8.193, 10.036], [4.106, 10.431, 10.126], [3.747, 1.475, 9.74], [5.133, 2.254, 9.073], [9.746, 6.9, 12.305], [3.003, 5.303, 5.43], [2.064, 6.485, 7.593], [8.008, 10.497, 11.633], [5.068, 6.179, 14.6], [1.895, 4.093, 9.55], [6.541, 8.322, 14.651], [3.913, 1.186, 6.702], [8.335, 7.518, 11.89], [6.0, 3.563, 9.422], [8.103, 1.153, 12.729], [2.32, 8.508, 11.518], [9.46, 9.825, 6.484], [4.855, 4.692, 9.749], [7.665, 1.368, 8.315], [1.809, 9.397, 6.225], [7.911, 7.555, 10.242], [6.841, 5.403, 7.207], [6.835, 9.361, 8.234], [8.393, 9.096, 12.324], [0.956, 2.843, 10.082], [6.793, 7.977, 9.089], [0.389, 10.054, 5.7], [3.007, 0.001, 5.992], [7.2, 1.666, 13.955], [3.948, 2.685, 5.983], [3.292, 4.906, 9.286], [1.074, 7.456, 8.428], [0.328, 6.162, 5.663], [9.141, 1.09, 8.99], [9.542, 6.713, 6.541], [7.908, 9.848, 16.2], [3.537, 4.511, 7.756], [6.064, 2.708, 13.43], [8.218, 2.186, 15.083], [0.588, 3.103, 11.601], [3.166, 1.264, 8.148], [1.465, 8.93, 7.788], [2.096, 1.644, 10.29], [4.632, 8.981, 12.38], [2.218, 7.992, 5.463], [8.999, 0.368, 10.422], [5.311, 3.237, 12.059], [8.254, 5.712, 6.427], [6.236, 0.491, 14.551], [6.946, 0.243, 7.364], [6.432, 9.677, 15.487], [9.87, 8.845, 23.133], [2.867, 2.348, 21.564], [8.116, 4.752, 23.56], [8.119, 0.937, 22.045], [9.865, 2.35, 21.561], [4.618, 0.937, 22.048], [4.654, 5.014, 17.608], [8.348, 1.222, 19.91], [2.867, 7.595, 21.548], [1.119, 9.989, 23.565], [7.778, 6.047, 15.234], [8.122, 9.994, 23.566], [9.869, 5.068, 21.745], [6.369, 8.846, 23.137], [6.367, 10.322, 21.756], [1.12, 6.183, 22.028], [2.862, 3.191, 13.866], [8.65, 3.958, 18.634], [4.615, 9.993, 23.57], [1.107, 6.274, 19.965], [9.874, 7.596, 21.545], [2.869, 3.601, 23.146], [6.368, 3.604, 23.141], [8.116, 2.308, 23.517], [2.843, 2.302, 19.407], [9.867, 3.602, 23.143], [9.87, 10.322, 21.749], [9.399, 8.986, 18.161], [4.857, 10.466, 18.306], [1.326, 4.955, 16.92], [4.62, 2.306, 23.521], [2.011, 6.09, 12.469], [6.234, 7.519, 19.406], [1.119, 0.936, 22.043], [8.041, 0.168, 18.213], [1.247, 3.525, 18.704], [1.118, 7.547, 23.504], [10.018, 7.33, 19.198], [1.119, 4.746, 23.561], [3.31, 5.073, 14.085], [2.875, 6.312, 17.72], [6.382, 1.143, 17.738], [6.369, 5.069, 21.74], [8.121, 7.553, 23.499], [6.364, 2.348, 21.561], [2.87, 5.066, 21.747], [2.818, 7.348, 19.419], [8.119, 6.186, 22.026], [4.626, 6.28, 19.919], [4.62, 4.75, 23.562], [6.121, 3.933, 16.916], [2.868, 8.844, 23.136], [1.057, 1.164, 19.9], [1.933, 1.983, 12.653], [1.114, 2.303, 23.518], [10.221, 6.194, 17.523], [1.315, 8.615, 18.965], [4.507, 1.098, 19.968], [6.37, 7.599, 21.547], [0.316, 3.476, 16.12], [4.153, 3.681, 18.942], [9.755, 1.393, 17.762], [0.454, 1.53, 13.847], [2.75, 0.211, 12.935], [4.622, 7.552, 23.499], [1.575, 5.813, 15.088], [9.901, 2.656, 19.353], [2.868, 10.32, 21.752], [4.296, 8.652, 18.999], [6.697, 9.408, 19.02], [4.619, 6.185, 22.026], [10.126, 1.752, 15.547], [3.397, 4.392, 16.141], [0.431, 10.36, 16.095], [5.131, 9.597, 16.437], [6.221, 6.454, 17.742], [5.273, 6.355, 11.358], [0.613, 7.196, 13.864], [6.405, 2.847, 19.324], [8.134, 6.731, 19.814], [4.82, 2.414, 15.634], [4.158, 2.259, 11.391], [7.854, 5.068, 17.057], [9.695, 8.617, 15.912], [0.996, 10.442, 18.092], [2.52, 8.307, 14.095], [2.978, 0.874, 17.901], [3.754, 7.889, 15.89]]}, "structure_after_r2SCAN": {"cell_angstrom": [10.5, 10.5, 29.0], "elements": "O O Si O Si O Si O O O O Si O Si O O Si O O O O O O Si O O O O Si O O O Si Si Si O O Si O O Si O Si O O Si Si O O Si O Si Si O Si Si O O O O O O O O O O O Si O O Si Si Hf O O Hf O Hf Hf O O O O O O Hf O Hf O O O O O Hf Hf O Hf Hf O O Hf Hf O O Hf Hf Hf O O Hf O Hf O O O O O O Hf Hf O O O Hf O Hf O O O O O O O O O O O O Hf O O O Hf Hf O O O O Na In Na O Na O In In In O O Na", "tags": "1110001100010010101011111100111101111010010011000101000010111001101101012222221122122222112122221221112112112121112222121212112111211111211211211111111111111111", "positions_angstrom": [[6.545, 3.481, 10.944], [3.262, 6.434, 9.988], [2.15, 7.027, 10.996], [10.055, 2.446, 9.226], [4.059, 4.326, 6.276], [10.076, 6.903, 8.067], [3.006, 9.253, 12.753], [4.576, 4.764, 12.476], [9.13, 8.247, 6.189], [6.52, 6.773, 8.03], [8.006, 0.011, 6.121], [5.127, 9.558, 10.889], [5.602, 4.932, 6.21], [1.937, 6.441, 5.968], [0.907, 7.204, 9.997], [5.473, 0.71, 6.858], [6.472, 7.061, 14.339], [7.048, 4.171, 8.262], [7.048, 6.905, 12.774], [9.766, 10.467, 7.974], [6.482, 10.398, 11.086], [5.451, 8.222, 9.998], [4.081, 10.489, 10.152], [3.731, 1.524, 9.721], [5.128, 2.275, 9.089], [9.665, 6.951, 12.38], [3.003, 5.303, 5.43], [2.064, 6.485, 7.593], [7.984, 10.559, 11.629], [5.082, 6.269, 14.637], [1.88, 4.188, 9.578], [6.124, 8.629, 14.437], [3.913, 1.186, 6.702], [8.284, 7.619, 11.918], [5.988, 3.593, 9.41], [8.031, 1.252, 12.69], [2.212, 8.564, 11.494], [9.46, 9.825, 6.484], [4.838, 4.72, 9.742], [7.665, 1.368, 8.315], [1.809, 9.397, 6.225], [7.883, 7.587, 10.289], [6.841, 5.403, 7.207], [6.835, 9.361, 8.234], [8.405, 9.182, 12.365], [0.94, 2.904, 10.074], [6.793, 7.977, 9.089], [0.389, 10.054, 5.7], [3.007, 0.001, 5.992], [7.121, 1.829, 13.878], [3.948, 2.685, 5.983], [3.288, 4.961, 9.254], [1.074, 7.456, 8.428], [0.328, 6.162, 5.663], [9.141, 1.09, 8.99], [9.542, 6.713, 6.541], [7.504, 9.909, 16.197], [3.537, 4.511, 7.756], [6.067, 2.955, 13.407], [8.143, 2.303, 15.021], [0.584, 3.169, 11.604], [3.166, 1.264, 8.148], [1.465, 8.93, 7.788], [2.095, 1.722, 10.28], [4.563, 8.955, 12.295], [2.218, 7.992, 5.463], [8.995, 0.374, 10.428], [5.274, 3.378, 12.03], [8.254, 5.712, 6.427], [6.066, 0.744, 14.466], [6.946, 0.243, 7.364], [6.081, 9.917, 15.383], [9.594, 9.089, 23.002], [2.591, 2.592, 21.433], [7.84, 4.996, 23.428], [7.843, 1.181, 21.913], [9.589, 2.594, 21.43], [4.342, 1.181, 21.916], [4.437, 5.32, 17.624], [8.067, 1.531, 19.744], [2.591, 7.839, 21.417], [0.842, 10.233, 23.434], [7.758, 6.826, 15.39], [7.846, 10.238, 23.434], [9.593, 5.312, 21.614], [6.093, 9.09, 23.006], [6.091, 10.566, 21.624], [0.844, 6.427, 21.896], [2.877, 3.31, 13.866], [8.568, 4.25, 18.552], [4.339, 10.237, 23.439], [0.815, 6.485, 19.813], [9.598, 7.84, 21.414], [2.593, 3.845, 23.015], [6.092, 3.848, 23.01], [7.84, 2.552, 23.386], [2.582, 2.535, 19.292], [9.591, 3.846, 23.012], [9.594, 10.566, 21.618], [8.998, 9.253, 18.297], [4.534, 10.729, 18.155], [1.15, 5.108, 16.812], [4.344, 2.55, 23.39], [2.121, 6.113, 12.342], [5.923, 7.86, 19.306], [0.842, 1.18, 21.912], [7.707, 0.47, 18.095], [1.028, 3.79, 18.559], [0.842, 7.791, 23.372], [9.726, 7.616, 19.256], [0.843, 4.99, 23.43], [3.301, 5.177, 14.046], [2.597, 6.554, 17.606], [6.059, 1.429, 17.538], [6.092, 5.313, 21.608], [7.845, 7.797, 23.368], [6.088, 2.592, 21.43], [2.594, 5.31, 21.616], [2.529, 7.593, 19.309], [7.843, 6.43, 21.894], [4.36, 6.521, 19.739], [4.344, 4.994, 23.43], [6.019, 4.332, 16.989], [2.592, 9.088, 23.004], [0.795, 1.411, 19.77], [1.966, 2.087, 12.642], [0.838, 2.547, 23.387], [9.853, 6.661, 17.286], [0.993, 8.853, 18.933], [4.213, 1.326, 19.818], [6.094, 7.843, 21.416], [0.193, 3.62, 15.978], [3.92, 3.905, 18.851], [9.584, 1.555, 17.611], [0.534, 1.572, 13.89], [2.778, 0.3, 12.864], [4.346, 7.796, 23.368], [1.44, 5.989, 14.973], [9.694, 2.858, 19.26], [2.592, 10.564, 21.621], [3.979, 8.899, 18.828], [6.342, 9.758, 18.918], [4.343, 6.429, 21.895], [10.01, 1.85, 15.464], [3.222, 4.614, 16.129], [-0.06, 10.118, 15.992], [4.745, 9.886, 16.266], [5.942, 6.881, 17.599], [5.34, 6.389, 11.28], [0.767, 7.256, 13.539], [6.161, 3.108, 19.218], [7.821, 6.938, 19.661], [4.915, 2.674, 15.728], [4.13, 2.365, 11.415], [7.683, 5.536, 17.194], [9.087, 8.504, 16.252], [0.712, 10.609, 17.954], [2.448, 8.421, 14.03], [2.638, 1.1, 17.752], [3.541, 8.05, 15.926]]}, "run_times": ["melt and quench of 2 cells with the learned potential PET-MAD, 64 runs (160 atoms): 1,886 to 6,805 s each on 4 vCPUs (AMD EPYC, Intel Xeon).", "r²SCAN relaxation, 128 runs (160 atoms): 115 to 591 s each on 16 vCPUs (AMD EPYC, Intel Xeon).", "HSE06 single point, 4 runs (160 atoms): 429 to 851 s each on 16 vCPUs (AMD EPYC, Intel Xeon)."]}